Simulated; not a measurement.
{"formula": "NaAuSnTe2", "space_group": "P2/c", "property": "electric field gradients and quadrupole couplings", "method": {"name": "r²SCAN+rVV10", "program": "dft", "known_error": "These runs use's own PAW data, which differ from the ground state's."}, "notes": ["The gradients are for atoms at rest. Vzz is the tensor's principal value of largest size. A coupling is the size of eQVzz/h, for the isotope's tabulated quadrupole moment Q (Stone, IAEA, INDC(NDS)-0833, 2021).", "Spin–orbit coupling is left out, which can move the gradients at and beside Au, Sn and Te. In our tests it moved some heavy elements' by next to nothing, and Bi's in Bi₂Se₃ by over half."], "caution": "Some of these results are doubtful; see the notes after them.", "values": {"sites": {"Na": {"Vzz_1e21_V_per_m2": 0.18, "asymmetry": 0.89, "isotope": "23Na", "quadrupole_coupling_size_MHz": 0.463, "highest_NQR_line_MHz": 0.261}, "Au": {"Vzz_1e21_V_per_m2": 30.7, "asymmetry": 0.8, "Vzz_axis": "at 89° to its shortest bond (to Te)", "isotope": "197Au", "quadrupole_coupling_size_MHz": 406, "highest_NQR_line_MHz": 224}, "Sn": {"Vzz_1e21_V_per_m2": 13.9, "asymmetry": 0.28}, "Te": {"Vzz_1e21_V_per_m2": -36.7, "asymmetry": 0.6}}}, "structure": {"cell": {"a": 7.726, "b": 4.909, "c": 8.781, "beta": 115.02}, "sites": [["Na", "2e", 0, 0.2891, 0.25], ["Au", "2b", 0.5, 0.5, 0], ["Sn", "2f", 0.5, 0.8395, 0.25], ["Te", "4g", 0.2174, 0.2053, 1.0084]], "relaxed_in": "r²SCAN+rVV10", "starting_structure": "a calculated one from the Alexandria database"}, "ground_state": {"method": "r²SCAN+rVV10", "program": "dft", "energy_above_hull_meV_per_atom": 49, "magnetic_order": "none"}, "notes_on_the_results": {"notes": ["By Löwdin's projections in the DFT code, Au's d orbitals hold 9.66 electrons, and dxy + dx²−y² − (dxz + dyz)/2 − dz² is −0.19, with z along the axis of Vzz. These counts move charge from anions to cations, so they compare only between sites with like neighbours, and to about 0.03 electron. A positive imbalance makes Vzz more positive, but uneven p orbitals, which aren't counted, often outweigh it.", "The gradient at Au is less sure than the known error says. Those of linear gold(I) were 11 to 38% too small, and those of square-planar gold(III) up to 1.9 mm/s off, most of all where the measured one is near zero.", "At Na, Sn and Te, a coarser mesh of k-points may change the gradient by up to a quarter, or by 0.04 × 10²¹ V/m² where it is small.", "Where the asymmetry is near 1, Vzz's sign and axis say little."]}, "run_times": {"this_property": ["r²SCAN+rVV10 single point with electric field gradients (10 atoms, 1,344 k-points): 75 s on 16 vCPUs (Intel Xeon).", "r²SCAN+rVV10 single point with electric field gradients on a coarser k-mesh as a check (10 atoms, 630 k-points): 2.4 min on 4 vCPUs (Intel Xeon).", "r²SCAN+rVV10 single point (10 atoms, 300 k-points): 23 s on 16 vCPUs (Intel Xeon).", "Together these used 36 vCPU-minutes."]}}